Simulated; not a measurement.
{"formula": "BaAg4Se3", "space_group": "Cmcm", "property": "orbital make-up of the electronic states", "method": {"name": "r²SCAN, with Löwdin's projections of the states", "program": "our DFT code", "known_error": "In our tests on 61 crystals, our DFT code and VASP agreed within 0.05 eV on a centre and 1 point on a share nine times in ten, but another choice of orbitals often changes a share by 10 to 60% of itself, and typically moves a centre by 0.1 eV, or by 0.3 for an early metal's d and 0.7 for a metal's p."}, "notes": ["Our DFT code projects the states on free atoms' orbitals, made orthogonal by Löwdin's method, and our own script averages over energy, so counts and shares are approximate.", "A shell's centre is the mean energy of the middle 80% of its filled states, over all its element's atoms, and its marks are the means around their 10% and 90% points. Its count includes its share of the bonds, so a formally empty shell has one too.", "Energies are from the valence-band top, and states are counted down to −12 eV, or −17 for Ba 5p and Se 4p. A shell may have gaps between its marks, so its centre is a mean and needn't be a level. Weight in a distant band can pull a mark far out, and the centre too.", "The shares of the highest filled and the lowest empty state are means over any states that are degenerate with them. Those within 0.3 eV can differ, since a flatter band nearby can outweigh that state.", "The empty d shell of Ba is projected on for the shares, and not for the counts.", "The d shell of Ba is wide enough to take in part of the neighbours' states, so its weight in the filled states can be too high.", "These states are calculated without spin–orbit coupling, which would split Ba 5p and Se 4p.", "The remaining notes are on the crystal's structure and ground state.", "r²SCAN puts Cu's and Ag's filled d levels too high, so such a compound's gap is typically 0.6 to 1.1 eV too narrow, and can close."], "caution": "Some of these results are doubtful; see the notes after them.", "values": {"filled_shells": {"Ag 4d": {"electrons_per_atom": 9.8, "centre_eV": -4.14, "lower_mark_eV": -5.3, "upper_mark_eV": -2.6}, "Ba 5p": {"electrons_per_atom": 6.0, "centre_eV": -13.38, "lower_mark_eV": -13.9, "upper_mark_eV": -12.6}, "Se 4p": {"electrons_per_atom": 5.0, "centre_eV": -2.63, "lower_mark_eV": -5.3, "upper_mark_eV": -0.8}}, "shares_within_0.3_eV_of_the_valence_band_top_percent": {"Se 4p": 72, "Ag 4d": 23, "Ba 5d": 1, "the rest": 3}, "shares_within_0.3_eV_of_the_conduction_band_bottom_percent": {"Se 4p": 39, "Ag 4d": 8, "Ba 5d": 6, "the rest": 48}, "shares_of_the_highest_filled_state_percent": {"Se 4p": 75, "Ag 4d": 23, "the rest": 2}, "shares_of_the_lowest_empty_state_percent": {"Se 4p": 31, "Ag 4d": 9, "Ba 5d": 2, "the rest": 58}}, "structure": {"cell": {"a": 4.488, "b": 15.261, "c": 11.316}, "sites": [["Ag", "8f", 0, -0.0016, 0.1264], ["Ag", "8f", 0, 0.4035, 0.01], ["Ba", "4c", 0, 0.754, 0.25], ["Se", "4c", 0, 0.4244, 0.25], ["Se", "8f", 0, 0.1638, 0.0625]], "relaxed_in": "r²SCAN", "starting_structure": "a calculated one, made by putting other elements into a structure from the Materials Project or the Crystallography Open Database and relaxing it with the learned potential PET-OMat"}, "ground_state": {"method": "r²SCAN", "program": "our DFT code", "energy_above_hull_meV_per_atom": 13, "magnetic_order": "none"}, "notes_on_the_results": {"notes": ["The highest energy at which Ba 5p holds most of the states is −13.15 eV, with no empty range between that and the next filled states.", "The rest of the states lies in shells that aren't named, such as most elements' outer s, or in no orbital, as between the atoms. At the conduction-band bottom it is so large that the named shells are a poor description. Most metals' empty p shells aren't projected on, so their neighbours' counts and shares take in part of that weight."]}, "run_times": {"this_property": ["Our DFT code, r²SCAN single point with density of states, 2 runs (16 atoms, 147 k-points, 845-point k-mesh for the density of states): 50 to 58 s each on 16 vCPUs (AMD EPYC).", "Of these, the runs added for the analysis of the shells (methods run: r²SCAN) used 13 vCPU-minutes.", "Of these, the runs added for the analysis of the band edges (methods run: r²SCAN) used 15 vCPU-minutes.", "A calculation may also rest on runs that weren't added for it."]}}